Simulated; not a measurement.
{"formula": "NaPb2LaS4", "space_group": "I4/mmm", "property": "relaxed structure and formation energy", "method": {"name": "r²SCAN+rVV10", "program": "dft"}, "notes": ["A learned potential took the relaxation's first steps, and DFT finished it. No distortion of lower symmetry was looked for, except any that an order of spins or orbitals brings, so the crystal may be unstable against one.", "The values with spin–orbit coupling rest on a further run, with no atom moved. All the others leave it out. In our tests on four compounds of Pb, formation energies lay 0.12 eV per atom below measured enthalpies on average without the coupling, and 0.03 below with it.", "The hull is built from a list of measured and predicted phases of these elements, in the same method. Most of those were relaxed by a learned potential and then loosely by DFT, which in a few left the potential's cell as it was.", "Without spin–orbit coupling, which lowers free atoms of Tl, Pb, Bi and Po, the cohesive energy is too high.", "A label such as S1 counts that element's sites, in the structure's order.", "The formation energy is relative to bcc Na, fcc Pb, double hcp La and orthorhombic S₈.", "Our list of phases has no other structure of this formula, so none was compared.", "Without spin–orbit coupling, the gap in r²SCAN+rVV10 of a compound of Pb, Bi or Po can be far wider than the real one, as it is in PbTe and Bi₂Te₃.", "With spin–orbit coupling a gap in r²SCAN+rVV10 is usually too narrow, so it needn't be nearer the real one than the gap without."], "structure": {"cell": {"a": 5.87, "c": 11.856}, "sites": [["Na", "2a", 0, 0, 0], ["Pb", "4d", 0, 0.5, 0.25], ["La", "2b", 0, 0, 0.5], ["S", "4c", 0, 0.5, 0], ["S", "4e", 0, 0, 0.2567]], "relaxed_in": "r²SCAN+rVV10", "before_relaxation": {"source": "a calculated one from the Alexandria database", "space_group": "I4/mmm", "cell": {"a": 5.912, "c": 11.985}, "sites": [["Na", "2a", 0, 0, 0], ["Pb", "4d", 0, 0.5, 0.25], ["La", "2b", 0, 0, 0.5], ["S", "4c", 0, 0.5, 0], ["S", "4e", 0, 0, 0.2595]]}}, "values": {"formation_energy_eV_per_atom": -1.404, "energy_above_hull_meV_per_atom": 0, "cohesive_energy_eV_per_atom": 4.39, "band_gap_eV": 1.12, "gap_is_direct": true, "least_direct_gap_eV": 1.12, "density_g_per_cm3": 5.73, "volume_Å3_per_atom": 25.54, "magnetic_order": "none", "formation_energy_with_spin_orbit_eV_per_atom": -1.342, "band_gap_with_spin_orbit_eV": 0.42, "least_direct_gap_with_spin_orbit_eV": 0.42, "dimensions_of_bonding": 3, "is_polar": false, "nearest_neighbours_Å": {"La–S": 2.88, "Na–S": 2.94, "Pb–S": 2.94}, "neighbours": {"Na": "6 S (4 at 2.94 and 2 at 3.04 Å) [NaS₆ octahedron]", "Pb": "6 S (4 at 2.94 and 2 at 2.96 Å) [PbS₆ octahedron]", "La": "6 S (2 at 2.88 and 4 at 2.94 Å) [LaS₆ octahedron]", "S1": "2 Na at 2.94 Å, 2 La at 2.94 Å and 2 Pb at 2.96 Å", "S2": "1 La at 2.88 Å, 4 Pb at 2.94 Å and 1 Na at 3.04 Å"}, "lowest_mixture_of_other_formulas": [{"formula": "PbS", "space_group": "Fm-3m", "share_of_atoms": 0.5, "formation_energy_eV_per_atom": -0.671, "structure_is_from": "the Materials Project"}, {"formula": "NaLaS2", "space_group": "R-3m", "share_of_atoms": 0.5, "formation_energy_eV_per_atom": -2.132, "structure_is_from": "the Materials Project"}], "energy_above_that_mixture_meV_per_atom": -2}, "notes_on_the_results": {"notes": ["Through its 6 S, Na shares edges with 8 Pb and 4 La, and corners with 4 Na (Na–S–Na 180°) and 2 La. Through its 6 S, Pb shares edges with 4 Na, 4 Pb and 4 La, and corners with 6 Pb (Pb–S–Pb 177 to 180°). Through its 6 S, La shares edges with 4 Na and 8 Pb, and corners with 2 Na and 4 La (La–S–La 180°).", "No moments survive from a start with parallel spins.", "The band gap is direct, at the zone-boundary point k = (0.5, 0.5, 0). Here k is in the reciprocal axes of the conventional cell."], "on_the_method": {"known_error": "On compounds with a large volume per atom in our tests, it missed measured formation enthalpies by 0.06 eV per atom and volumes by 1.7% on average. Its competing phases and elements may have used any of our builds. Put on one zero, their energies agreed within 0.13 meV per atom in nine of ten, but about one magnetic run in fifty ended in another state."}}, "run_times": {"relaxation_and_ground_state": ["The learned potential PET-MAD, first guess at the structure, which DFT may not use (8 atoms): 21 s on 4 vCPUs (AMD EPYC).", "r²SCAN+rVV10 single point, 3 runs (8 atoms): from 5 s (32 k-points) to 9 s (75 k-points, spin-polarised) on 4 vCPUs, summing to 21 s.", "r²SCAN+rVV10 relaxation (8 atoms, 75 k-points, 5 steps): 8 s on 4 vCPUs (AMD EPYC).", "r²SCAN+rVV10 single point with band energies, 2 runs (8 atoms, 75 k-points): 9 s (bands at 50 k-points) and 9 s (bands at 19 k-points) on 4 vCPUs (Intel Xeon).", "r²SCAN+rVV10+SOC single point with band energies (8 atoms, 32 k-points, bands at 9 k-points): 10 s on 4 vCPUs (AMD EPYC).", "r²SCAN+rVV10+SOC single point with band energies (8 atoms, 32 k-points, with a search for the band edges over many further k-points): 9 s on 16 vCPUs (AMD EPYC).", "Together these used 7.6 vCPU-minutes."]}}